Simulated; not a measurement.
{"formula": "YAgTe2", "space_group": "P3m1", "property": "orbital make-up of the electronic states", "method": {"name": "r²SCAN+rVV10, with Löwdin's projections of the states", "program": "our DFT code", "known_error": "In our tests on 61 crystals, our DFT code and VASP agreed within 0.05 eV on a centre and 1 point on a share nine times in ten, but another choice of orbitals often changes a share by 10 to 60% of itself, and typically moves a centre by 0.1 eV, or by 0.3 for an early metal's d and 0.7 for a metal's p."}, "notes": ["Our DFT code projects the states on free atoms' orbitals, made orthogonal by Löwdin's method, and our own script averages over energy, so counts and shares are approximate.", "A shell's centre is the mean energy of the middle 80% of its filled states, over all its element's atoms, and its marks are the means around their 10% and 90% points. Its count includes its share of the bonds, so a formally empty shell has one too.", "Energies are from the valence-band top, and states are counted down to −12 eV, or −17 for Y 4d, Te 5s and Te 5p. A shell may have gaps between its marks, so its centre is a mean and needn't be a level. Weight in a distant band can pull a mark far out, and the centre too.", "The shares of the highest filled and the lowest empty state are means over any states that are degenerate with them. Those within 0.3 eV can differ, since a flatter band nearby can outweigh that state.", "The rest of the states lies in shells that aren't named, such as most elements' outer s, or in no orbital, as between the atoms. Most metals' empty p shells aren't projected on, so their neighbours' counts and shares take in part of that weight.", "The d shell of Y is wide enough to take in part of the neighbours' states, so its weight in the filled states can be too high.", "These states are calculated without spin–orbit coupling, which would split Te 5p.", "The remaining notes are on the crystal's structure and ground state.", "r²SCAN+rVV10 puts Cu's and Ag's filled d levels too high, so such a compound's gap is typically 0.6 to 1.1 eV too narrow, and can close.", "With spin–orbit coupling a gap in r²SCAN+rVV10 is usually too narrow, so it needn't be nearer the real one than the gap without."], "structure": {"cell": {"a": 4.459, "c": 7.276}, "sites": [["Ag", "1a", 0, 0, 0], ["Y", "1b", "1/3", "2/3", 0.4011], ["Te", "1a", 0, 0, 0.6241], ["Te", "1c", "2/3", "1/3", 0.1536]], "relaxed_in": "r²SCAN+rVV10", "starting_structure": "a calculated one from the Alexandria database"}, "values": {"filled_shells": {"Ag 4d": {"electrons_per_atom": 9.9, "centre_eV": -4.13, "lower_mark_eV": -4.8, "upper_mark_eV": -2.4}, "Y 4d": {"electrons_per_atom": 1.9, "centre_eV": null, "lower_mark_eV": null, "upper_mark_eV": -1.2}, "Te 5s": {"electrons_per_atom": 1.7, "centre_eV": -10.99, "lower_mark_eV": -11.6, "upper_mark_eV": -9.3}, "Te 5p": {"electrons_per_atom": 4.7, "centre_eV": -2.46, "lower_mark_eV": -4.7, "upper_mark_eV": -0.9}}, "shares_within_0.3_eV_of_the_valence_band_top_percent": {"Te 5p": 81, "Ag 4d": 12, "Y 4d": 4, "the rest": 2}, "shares_within_0.3_eV_of_the_conduction_band_bottom_percent": {"Y 4d": 75, "Te 5p": 9, "Ag 4d": 2, "Te 5s": 1, "the rest": 13}, "shares_of_the_highest_filled_state_percent": {"Te 5p": 86, "Ag 4d": 12, "the rest": 1}, "shares_of_the_lowest_empty_state_percent": {"Y 4d": 82, "Te 5p": 6, "Ag 4d": 1, "the rest": 11}}, "ground_state": {"method": "r²SCAN+rVV10", "program": "our DFT code", "energy_above_hull_meV_per_atom": 31, "magnetic_order": "none"}, "notes_on_the_results": {"notes": ["Part of Y 4d lies far down, among the s bands, which pull its lower mark down to −9.0 eV, and can pull its centre too, which comes out at −2.86 eV, so neither is given as a value.", "The remaining notes are on the crystal's structure and ground state.", "Another structure of this formula, one from the Materials Project in space group P-42_1m, lies 29 meV per atom below the crystal."]}, "run_times": {"this_property": ["Our DFT code, r²SCAN+rVV10 single point with density of states (4 atoms, 196 k-points, 1,568-point k-mesh for the density of states): 37 s on 4 vCPUs (AMD EPYC)."]}}